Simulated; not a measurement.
{"formula": "AgAlGeTe4", "space_group": "I-4", "property": "spin–orbit splittings at the band edges", "method": {"name": "r²SCAN with spin–orbit coupling", "program": "dft", "known_error": "In our tests on 11 semiconductors with no atom heavier than tellurium, r²SCAN's split-off energies were typically 5% under the measured ones (in Carrier and Wei, arXiv:cond-mat/0403409), while its gaps are usually too narrow, and its spin splittings have had only one test against measurement (Sakano et al., arXiv:1205.3005)."}, "notes": ["The bands, and so the gap, were made self-consistent with spin–orbit coupling, with no atom moved.", "Coordinates of k are in the reciprocal axes of the conventional cell.", "The remaining notes are on the crystal's structure and ground state.", "r²SCAN+rVV10 puts Cu's and Ag's filled d levels too high, so such a compound's gap is typically 0.6 to 1.1 eV too narrow, and can close.", "With spin–orbit coupling a gap in r²SCAN+rVV10 is usually too narrow, so it needn't be nearer the real one than the gap without."], "caution": "Some of these results are doubtful; see the notes after them.", "values": {"r²SCAN_gap_without_the_coupling_eV": 0.72, "r²SCAN_gap_with_the_coupling_eV": 0.49, "valence_top_at": "Γ", "conduction_bottom_at": "zone-boundary point k = (0, 0, 1)", "valence_split_off_energy_eV": 0.71, "valence_spin_splitting_meV": 0, "valence_spin_splitting_coefficient_α_eV_Å": 0.13, "conduction_spin_splitting_meV": 0, "conduction_spin_splitting_coefficient_α_eV_Å": 0.11}, "structure": {"cell": {"a": 6.124, "c": 11.541}, "sites": [["Ag", "2a", 0, 0, 0], ["Al", "2c", 0, 0.5, 0.25], ["Ge", "2b", 0, 0, 0.5], ["Te", "8g", 0.2221, 0.2534, 0.6381]], "relaxed_in": "r²SCAN+rVV10", "starting_structure": "a calculated one, made by putting other elements into a structure from the Materials Project or the Crystallography Open Database and relaxing it with the learned potential PET-OMat"}, "ground_state": {"method": "r²SCAN+rVV10", "program": "dft", "energy_above_hull_meV_per_atom": 0, "magnetic_order": "none"}, "notes_on_the_results": {"notes": ["r²SCAN's gap with the coupling, 0.49 eV, is well under HSE06's with spin–orbit coupling, 0.85, which can make the spin splittings many times too large.", "Without the coupling, the valence edge at Γ has three levels within 299 meV. With it, the second pair of levels there lies 202 meV lower than the first, and the third 852 meV lower. That fits one threefold level which the crystal field has split, with a split-off energy of 706 meV, though the levels' orbitals weren't examined.", "Without the coupling, the conduction edge isn't a threefold level that lies clear of the other bands, so it gets no split-off energy.", "Spins at the valence edge: the band's two branches lie within 1 meV of each other. Near Γ they part by 2αk, with a linear coefficient α of 0.13 eV Å across [0 0 1] and next to nothing along it. The two branches carry next to no spin.", "Spins at the conduction edge: the band's two branches lie within 1 meV of each other. Near the zone-boundary point k = (0, 0, 1) they part by 2αk, with a linear coefficient α of 0.11 eV Å across [0 0 1] and next to nothing along it. The spins turn the opposite way to k as k goes round the point, in Dresselhaus's pattern. Their component along any one axis makes up at most 50% of their squared length, with each direction of k weighted by its splitting squared. Rashba's pattern makes up 0% of the spins' squared length, with the same weights."]}, "run_times": {"this_property": ["r²SCAN single point, 2 runs (7 atoms): 6 s (4×4×4 k-mesh) and 19 s (200 k-points) on 4 vCPUs (Intel Xeon).", "r²SCAN single point with band energies, 2 runs (7 atoms, 5×5×5 k-mesh): 12 s (bands at 6 k-points) and 19 s (bands at 97 k-points) on 4 vCPUs.", "r²SCAN+SOC single point with band energies (7 atoms, 75 k-points, with a search for the band edges over many further k-points): 28 s on 16 vCPUs (AMD EPYC).", "Together these used 11 vCPU-minutes."]}}